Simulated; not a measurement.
{"step": "Si–O + H₂ → Si–H + H–O", "site": "one of the stack's own Si–O bonds", "place": "0.6 Å into the amorphous SiO₂ from interface 1, monoclinic HfO₂(001) under amorphous SiO₂", "stack": "monoclinic HfO₂(001) on amorphous SiO₂", "series": ["the reactions of one bond (at Si171–O248, one of the stack's own Si–O bonds) in a stack of monoclinic HfO₂(001) on amorphous SiO₂, by the reagent", "the step X–Y + H₂ → X–H + H–Y (X and Y are the bond's own atoms), at the bonds of one interface in a stack of monoclinic HfO₂(001) on amorphous SiO₂, at interface 1, monoclinic HfO₂(001) under amorphous SiO₂"], "model": "The clean cell has 267 atoms and is 11.5 × 11.6 Å in the plane. It repeats 13 Å of monoclinic HfO₂ and 14 Å of amorphous SiO₂, with no vacuum. The periodic stack has 13 Å of monoclinic HfO₂(001), at its own lattice, and 14 Å of amorphous SiO₂, with two abrupt interfaces and no hydrogen. The glass was melted and quenched between the crystal's faces, with springs to keep the crystal whole, on the learned potential NEP89, and then annealed on the learned potential PET-MAD, while a restraint kept the layers from polarising along the normal. This one was chosen from 8 that r²SCAN relaxed, by their energies, gaps, built-in fields and odd coordinations. r²SCAN aged it by keeping whichever of 377 local disturbances lowered it, and relaxed its atoms and its period. It is one model of many possible local structures.", "method": "Plane-wave PAW DFT in our DFT code, with waves that fade out about a cutoff of 510 eV and end at 561, the one k-point (¼, ¼, ¼) and 0.01 eV of Gaussian smearing. A model of springs sketched routes for this step, with its possible partners and the sides from which they meet. PET-MAD and another learned potential followed those, and proposed 5 routes. The meta-GGA r²SCAN took a single point at each one's top, and relaxed the ends of each, with all atoms free in a fixed lattice. It ran a climbing-image nudged elastic band of five inner images on 3 of them, and the one with about the lowest top is given, with a preference for the named bonds and for low ends. The screened hybrid HSE06 then relaxed that route's ends and band again. The values in the double range-separated hybrid HISS are single points on HSE06's structures. The values in r²SCAN+rVV10 and the GGA RPBE are single points on r²SCAN's structures. The periodic images of each stage's fitted dipole are removed by this study's own model of layered dielectrics. Every functional's start, top and end were solved with a search for lower electronic states. This is one step at one site of one model, and another mechanism can be lower. The energies have no vibrations, tunnelling or temperature.", "known_errors": "Against 10 measured activation energies of H₂'s reaction with dangling bonds and of the H's loss, with zero-point terms, HSE06 was 0.35 eV off on average (16% of their size). That missed our marks, but beat predicting no change between like cases. The others' mean misses were: HISS 0.36 eV (17%), r²SCAN 0.39 eV (18%). At the Si and Ge of a channel, its barriers counted from H₂ in the gas were on average 0.33 eV too low (21%), and its energies to free an H atom 0.48 eV too high (18%). Some of the measured barriers count from H₂ dissolved in the oxide, which could move that first error by 0.1 eV (6%) either way. Those are all in Si, SiGe, SiC or SiO₂, and no other material's, passivant's or step's energy was checked. In 162 cases drawn at random, a wider search from another seed found a top over 0.1 eV lower in r²SCAN for 11, by up to 1.05 eV (65% of its barrier). In 124 cases, VASP's r²SCAN barrier on the same structures differed by 0.01 eV on average (0.9%).", "notes": ["In HSE06 and r²SCAN the step between the relaxed ends differs from its name, as O133–Si171 also forms and Si161–O249 also forms.", "In HSE06 and r²SCAN an atom over 5 Å away moves by over 0.4 Å between the ends, so the energies may include a change in the stack itself.", "In HSE06 the path passes a well of at least 0.33 eV, so it is more than one step, and only one of its tops was climbed.", "In r²SCAN the path passes a well of at least 0.29 eV, so it is more than one step, and only one of its tops was climbed."], "conventions": "The reaction energy is the end's less the start's. Each is this route's own local minimum, with the reactants or the products side by side, and their lowest form can lie well under it. Atoms keep their numbers in the clean stack, but for added ones and the site's own H, which follow those, and z runs across the layers. Each near atom is given in one periodic image, so a bond may cross the cell's edge. An IAO charge is an atom's charge in our DFT code's intrinsic atomic orbitals.", "bonds_in_HSE06": {"broken": ["Hf48–O248", "Si171–O248", "H268–H269"], "formed": ["Hf48–H268", "O133–Si171", "Si161–O249", "Si171–H268", "O248–H269"]}, "barrier_eV": {"HSE06": 2.29, "HISS": 2.37, "r²SCAN": 2.34, "r²SCAN+rVV10": 2.29, "RPBE": 2.52}, "reverse_barrier_eV": {"HSE06": 1.26, "HISS": 1.33, "r²SCAN": 1.28, "r²SCAN+rVV10": 1.28, "RPBE": 1.03}, "reaction_energy_eV": {"HSE06": 1.03, "HISS": 1.04, "r²SCAN": 1.06, "r²SCAN+rVV10": 1.01, "RPBE": 1.5}, "eV over the neutral site alone and H₂ in the gas": {"start": {"HSE06": 0.02, "HISS": 0.01, "r²SCAN": -0.03, "r²SCAN+rVV10": -0.12, "RPBE": 0.14}, "top": {"HSE06": 2.31, "HISS": 2.37, "r²SCAN": 2.31, "r²SCAN+rVV10": 2.17, "RPBE": 2.66}, "end": {"HSE06": 1.05, "HISS": 1.04, "r²SCAN": 1.04, "r²SCAN+rVV10": 0.89, "RPBE": 1.63}}, "agreement_of_the_functionals": {"spread_of_the_barrier": "0.23 eV, or 10% of HSE06's barrier", "all_give_the_reaction_energy_one_sign": true}, "paths": {"HSE06": {"distance_along_it_angstrom": [0.0, 4.25, 6.81, 9.92, 11.94, 15.14, 18.61], "uncorrected_energy_eV": [0.0, 0.97, 2.08, 1.88, 1.76, 2.29, 1.03], "lengths_angstrom": {"Hf48–O248": [2.33, 2.06, 2.24, 3.13, 2.12, 2.3, 3.69], "Hf48–H268": [6.96, 4.67, 3.58, 4.8, 4.66, 2.76, 1.99], "O133–Si171": [2.4, 1.66, 1.75, 1.71, 1.71, 1.8, 1.84], "Si161–O249": [2.6, 2.55, 2.58, 2.54, 2.63, 2.57, 1.86], "Si171–O248": [1.7, 2.65, 2.92, 2.95, 2.91, 3.18, 2.98], "Si171–H268": [4.12, 2.77, 1.55, 1.49, 1.48, 1.44, 1.56], "O248–H269": [5.15, 2.28, 1.01, 0.96, 1.51, 1.03, 0.98], "H268–H269": [0.74, 0.73, 1.16, 3.36, 4.22, 2.22, 2.82]}}, "r²SCAN": {"distance_along_it_angstrom": [0.0, 3.2, 6.77, 9.84, 11.97, 15.24, 18.69], "uncorrected_energy_eV": [0.0, 0.7, 2.04, 2.05, 1.76, 2.34, 1.07], "lengths_angstrom": {"Hf48–O248": [2.35, 2.08, 2.2, 2.8, 2.55, 2.31, 3.7], "Hf48–H268": [6.93, 5.35, 3.33, 4.4, 4.76, 2.76, 1.98], "O133–Si171": [2.42, 1.68, 1.67, 1.69, 1.71, 1.8, 1.84], "Si161–O249": [2.63, 2.54, 2.62, 2.62, 2.63, 2.6, 1.87], "Si171–O248": [1.7, 2.53, 3.04, 2.69, 2.95, 3.19, 2.99], "Si171–H268": [4.05, 2.96, 2.09, 1.49, 1.49, 1.44, 1.55], "O248–H269": [5.16, 3.0, 1.16, 0.97, 1.01, 1.03, 0.98], "H268–H269": [0.74, 0.73, 0.96, 1.87, 3.94, 2.2, 2.81]}}}, "hydrogen's_vibrations_in_r²SCAN": {"moving_atoms_with_all_others_held": ["H268", "H269"], "harmonic_modes_per_cm": {"start": [87, 159, 238, 285, 329, 4401], "top": [799, 905, 1127, 1323, 2458, 2473], "end": [749, 889, 1077, 1557, 1870, 3287], "H₂ in the gas": [4437]}, "note": "The top's unstable mode needs atoms that are held here, so it isn't among these, and the top's zero-point term keeps a mode too many.", "zero_point_energy_to_add_eV": {"barrier": {"H": 0.222, "D": 0.157}, "top_over_H₂_in_the_gas": {"H": 0.29, "D": 0.2}, "reverse_barrier": {"H": -0.021, "D": -0.015}, "reaction_energy": {"H": 0.244, "D": 0.172}}}, "rates": {"about": "Estimates as (kT/h) exp(−barrier/kT), with any zero-point term above, and with no entropy or tunnelling. They are for atoms that already lie as at that end, so the supply of a reactant isn't in them. A barrier under 0.15 eV has none, nor has a path with no top between its ends, or an end that is held or that lies over a dip. The isotope ratio is from the harmonic partition functions of the modes above. An error of 0.1 eV is a factor of 18 at 125 °C, and of 6 at 400 °C.", "forward at 125 °C": {"log10_per_second": {"HSE06": -18.9, "HISS": -19.9, "r²SCAN": -19.5, "r²SCAN+rVV10": -18.9, "RPBE": -21.8}, "spread_in_decades": 2.9, "rate_over_that_with_D_for_every_moving_H": 0.4}, "forward at 400 °C": {"log10_per_second": {"HSE06": -5.7, "HISS": -6.3, "r²SCAN": -6.0, "r²SCAN+rVV10": -5.7, "RPBE": -7.4}, "spread_in_decades": 1.7, "rate_over_that_with_D_for_every_moving_H": 0.8}, "reverse at 125 °C": {"log10_per_second": {"HSE06": -2.8, "HISS": -3.7, "r²SCAN": -3.0, "r²SCAN+rVV10": -3.0, "RPBE": 0.1}, "spread_in_decades": 3.8, "rate_over_that_with_D_for_every_moving_H": 1.2}, "reverse at 400 °C": {"log10_per_second": {"HSE06": 3.9, "HISS": 3.3, "r²SCAN": 3.7, "r²SCAN+rVV10": 3.7, "RPBE": 5.6}, "spread_in_decades": 2.3, "rate_over_that_with_D_for_every_moving_H": 1.1}}, "electrons_in_HSE06": {"gap of monoclinic HfO₂, eV": 5.68, "start": {"iao_charges": {"H268": 0.0, "H269": -0.01, "Si171": 1.77, "O248": -0.88}}, "top": {"iao_charges": {"H268": -0.2, "H269": 0.36, "Si171": 1.48, "O248": -0.83}, "localised orbitals over the valence edge of monoclinic HfO₂": [{"eV": 0.87, "spin": "both", "filling": 1.0, "largest_shares": {"H268": 0.36, "O142": 0.17, "O248": 0.16, "O135": 0.06}}]}, "end": {"iao_charges": {"H268": -0.21, "H269": 0.39, "Si171": 1.62, "O248": -0.88}, "localised orbitals over the valence edge of monoclinic HfO₂": [{"eV": 0.08, "spin": "both", "filling": 1.0, "largest_shares": {"H268": 0.15, "O241": 0.13, "O245": 0.09, "O248": 0.07}}]}}, "ends_in_HSE06": {"start": [{"atom": "H268", "bonds_angstrom": {"H269": 0.744}}, {"atom": "H269", "bonds_angstrom": {"H268": 0.744}}, {"atom": "Si171", "bonds_angstrom": {"O142": 1.571, "O135": 1.628, "O253": 1.642, "O248": 1.7}, "bond_angles_degrees": [98.1, 103.2, 107.9, 109.8, 113.0, 122.5]}, {"atom": "O248", "bonds_angstrom": {"Si189": 1.692, "Si171": 1.7, "Hf48": 2.332}, "bond_angles_degrees": [90.7, 116.0, 153.3]}], "end": [{"atom": "H268", "bonds_angstrom": {"Si171": 1.557, "Hf48": 1.989}, "bond_angles_degrees": [108.7]}, {"atom": "H269", "bonds_angstrom": {"O248": 0.977}}, {"atom": "Si171", "bonds_angstrom": {"H268": 1.557, "O142": 1.589, "O135": 1.662, "O253": 1.676, "O133": 1.836}}, {"atom": "O248", "bonds_angstrom": {"H269": 0.977, "Si189": 1.628}, "bond_angles_degrees": [113.3]}]}, "near_atoms_in_HSE06_angstrom": {"start": {"H269": [-3.49, 2.45, 3.44], "O248": [0.65, 1.2, 0.65], "O191": [-1.22, -0.82, -0.61], "Si189": [0.91, -0.35, 1.28], "H268": [-3.51, 2.99, 2.93], "O121": [0.19, 1.22, -1.88], "O244": [1.21, -1.45, 0.13], "O242": [-0.33, -0.91, 2.12], "Hf48": [2.0, 1.8, -1.15], "O135": [-1.58, 2.49, -0.1], "O233": [3.08, 0.27, -0.07], "O149": [-3.43, 0.24, 0.21], "Si171": [-0.13, 2.71, 0.59], "O232": [2.01, -0.15, 2.43], "O267": [-2.62, -0.02, 2.77], "Si161": [-3.42, -0.69, 1.52], "O253": [0.88, 3.46, -0.46], "Si178": [-1.35, -0.85, 3.35], "O145": [3.49, 2.67, 0.09], "O142": [-0.23, 3.11, 2.11], "O136": [-0.71, -0.09, 4.62], "Si186": [0.48, 3.17, 3.54], "O192": [-0.59, 2.55, 4.56], "O133": [-0.84, 4.98, 0.32], "Hf50": [-2.57, 4.19, -0.92], "O249": [-4.7, -2.12, -0.24], "O266": [-3.66, 4.38, 0.7], "O235": [-2.62, 1.29, 5.76], "O260": [-5.19, 4.99, 2.58]}, "top, those over 0.1 Å from the start": {"H269": [0.0, 0.0, 0.0], "O248": [0.85, 0.33, 0.47], "O191": [-1.06, -0.75, -0.58], "Si189": [1.17, -0.97, 1.42], "H268": [0.07, 1.94, 1.08], "O121": [0.11, 1.34, -1.83], "O244": [1.36, -2.07, 0.24], "O242": [-0.06, -1.47, 2.31], "Hf48": [1.89, 1.77, -0.99], "O135": [-1.71, 2.68, -0.16], "O233": [3.22, 0.13, -0.03], "O149": [-3.35, 0.18, 0.16], "Si171": [-0.33, 3.27, 0.69], "O232": [2.25, -0.5, 2.49], "O267": [-2.29, -0.13, 2.58], "Si161": [-3.28, -0.78, 1.45], "O253": [0.88, 3.59, -0.47], "Si178": [-1.22, -1.09, 3.35], "O145": [3.45, 2.58, 0.17], "O142": [-0.08, 3.85, 2.21], "O136": [-0.7, -0.31, 4.64], "O192": [-0.72, 2.3, 4.22], "O133": [-0.94, 4.91, 0.28], "Hf50": [-2.71, 4.25, -1.03], "O235": [-2.65, 1.16, 5.65]}, "end, those over 0.1 Å from the start": {"H269": [-1.06, 0.28, 1.68], "O248": [-0.12, 0.43, 1.48], "O191": [-1.33, -0.92, -0.59], "Si189": [0.79, -0.92, 1.63], "H268": [0.86, 1.97, 0.49], "O121": [0.22, 1.15, -1.73], "O244": [1.16, -1.66, 0.23], "O242": [-0.09, -1.93, 2.55], "Hf48": [1.98, 1.95, -1.15], "O135": [-1.49, 2.6, -0.15], "O233": [2.96, 0.36, -0.07], "Si171": [-0.07, 3.22, 0.45], "O232": [2.09, -0.46, 2.45], "O267": [-2.36, -0.53, 2.38], "Si161": [-3.44, -1.13, 1.19], "O253": [0.95, 3.75, -0.78], "Si178": [-1.4, -1.41, 3.36], "O142": [0.02, 3.41, 2.02], "O136": [-0.96, -0.5, 4.61], "Si186": [0.44, 2.96, 3.5], "O192": [-0.79, 2.13, 4.14], "O133": [-0.79, 4.9, 0.27], "O249": [-4.44, -1.92, -0.17], "O235": [-2.74, 1.13, 5.62]}}, "other_routes_in_r²SCAN": ["Its end relaxed to the start's bonds, or most of the way.", "Its top lies 0.17 eV over the given one's, and in it O133–Si171 also forms.", "Its top lies 0.14 eV over the given one's, and in it O133–Si171 also forms."], "run_times": ["r²SCAN relaxation in our DFT code (267 atoms): 128 s on 16 vCPUs (AMD EPYC).", "r²SCAN single point with a search for lower states in our DFT code, 4 runs (267 to 269 atoms): 174 to 555 s each on 32 vCPUs (AMD EPYC, AMD EPYC 9755, Intel Xeon).", "sketches of the reaction's routes from a model of springs: 3 s on 2 vCPUs (Intel Xeon).", "searches for saddles and their ends with a learned potential, and not DFT (269 atoms): 32 s on one shared H100.", "r²SCAN single point in our DFT code, 5 runs (269 atoms): 91 to 188 s each on 16 vCPUs (Intel Xeon, Intel Xeon 6975P-C).", "r²SCAN relaxation of a reaction's end in our DFT code, 10 runs (269 atoms): 225 to 1,158 s each on 16 vCPUs (AMD EPYC, AMD EPYC 9755, AMD EPYC 9R45, Intel Xeon, Intel Xeon 6975P-C).", "search of the reaction's routes with the learned potential PET-MAD (269 atoms): 1,042 s on 16 vCPUs (AMD EPYC).", "r²SCAN elastic band in our DFT code, 3 runs (269 atoms): 2,421 to 9,003 s each on 32 vCPUs (Intel Xeon).", "HSE06 relaxation in our DFT code (267 atoms): 445 s on 32 vCPUs (AMD EPYC).", "HSE06 single point with a search for lower states in our DFT code (267 atoms): 61 s on one H200.", "HSE06 relaxation of a reaction's end in our DFT code, 2 runs (269 atoms): 21 to 24 s each on one H100.", "HSE06 elastic band in our DFT code (269 atoms): 340 s on one H100.", "HSE06 single point with a search for lower states in our DFT code, 3 runs (269 atoms): 64 to 65 s each on one H100.", "HISS single point with a search for lower states in our DFT code, 3 runs (269 atoms): 81 s each on one H100.", "HISS single point with a search for lower states in our DFT code (267 atoms): 89 s on one H200.", "RPBE single point with a search for lower states in our DFT code, 4 runs (267 to 269 atoms): 93 to 261 s each on 32 vCPUs (AMD EPYC, AMD EPYC 9755, Intel Xeon).", "r²SCAN+rVV10 single point with a search for lower states in our DFT code, 4 runs (267 to 269 atoms): 155 to 321 s each on 32 vCPUs (AMD EPYC 9755, Intel Xeon).", "r²SCAN displacements of hydrogen in our DFT code, 3 runs (269 atoms): 606 to 1,110 s each on 16 vCPUs (Intel Xeon)."]}